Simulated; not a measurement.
{"formula": "K2Sn(NH2)6", "space_group": "R-3", "property": "band gap under pressure", "method": {"name": "r²SCAN, from cells of slightly less and more volume with the shape and atoms relaxed, at 0 K", "program": "dft", "known_error": "In our tests of r²SCAN on nine mostly stiff crystals without moments, the gap's dE/d ln V was on average 1.0 eV from the measured one and its dE/dP 7 meV per GPa, though a soft crystal's error per GPa can be many times that."}, "notes": ["The slopes leave out spin–orbit coupling, which can change them.", "The remaining notes are on the crystal's structure and ground state.", "The gap in r²SCAN is typically 20 to 30% too narrow, by our tests."], "values": {"gap_slope_with_pressure_meV_per_GPa": 162, "gap_slope_with_log_volume_eV": -1.98, "least_direct_gap_slope_with_log_volume_eV": -1.98, "hydrostatic_bulk_modulus_GPa": 12.2}, "structure": {"cell": {"a": 6.317, "c": 20.026}, "sites": [["K", "6c", 0, 0, 0.178], ["Sn", "3a", 0, 0, 0], ["N", "18f", 0.003, 0.2795, 0.0657], ["H", "18f", 0.0421, 0.7636, 0.2957], ["H", "18f", 0.0692, 0.5534, 0.2584]], "relaxed_in": "r²SCAN", "starting_structure": "a calculated one from the Materials Project"}, "ground_state": {"method": "r²SCAN", "program": "dft", "energy_above_hull_meV_per_atom": 0, "band_gap_eV": 2.96, "band_gap_with_spin_orbit_eV": 2.96, "magnetic_order": "none"}, "notes_on_the_results": {"notes": ["With 2% less and more volume (steps of 0.02 in ln V), and the shape and atoms relaxed, the pressure changes by +0.27 and −0.22 GPa, which is a bulk modulus of 12.2 GPa. Each 1% of volume changes a by 0.49% and c by 0.03%.", "The r²SCAN gap changes by +41 meV when squeezed and by −39 meV when stretched, so dE/d ln V is −1.98 eV and dE/dP is 162.3 meV per GPa.", "The gap stays direct, so the least direct gap has nearly the same slope."]}, "run_times": {"this_property": ["r²SCAN relaxation in a fixed cell, 7 runs (21 atoms, 196 k-points): from 6 s (1 step) to 15 s (5 steps) on 16 vCPUs (AMD EPYC), summing to 79 s.", "r²SCAN single point with band energies, 3 runs (21 atoms, 50 k-points, bands at 38 k-points): 5 to 7 s each on 16 vCPUs (AMD EPYC), summing to 17 s.", "Together these used 26 vCPU-minutes."]}}